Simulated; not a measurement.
{"formula": "Mg4NiPt5", "space_group": "P4/mmm", "property": "plasma frequency and Fermi velocity", "method": {"name": "r²SCAN", "program": "The DFT code and BoltzTraP2 26.3.1", "known_error": "In our tests on 28 metals, its plasma frequencies missed the measured ones by 13% in the median and were mostly too high, most of all in the magnets Fe and FeSn, at 1.7 and 2.6 times the measured."}, "notes": ["BoltzTraP2 interpolated the bands from 156 irreducible k-points. The sums over the Fermi surface are at 300 K, without spin–orbit coupling. The plasma frequency is Drude's, unscreened. All electrons are taken to have one mean free path λ, which isn't calculated. Correlations that make electrons heavier are left out.", "These are the figures of the magnetic order that is given, and can change much with that order.", "The remaining notes are on the crystal's structure and ground state.", "r²SCAN can give a metal moments that are too large, or that the real one lacks, and can choose the wrong order."], "caution": "The crystal's structure or ground state is in some doubt; see the notes after the results.", "values": {"plasma_frequency_eV": 5.96, "rms_fermi_velocity_1e5_m_per_s": 6.77, "resistivity_times_mean_free_path_1e-16_ohm_m2": 12.1, "lowest_plasma_frequency_eV": 5.3, "highest_plasma_frequency_eV": 6.26, "resistivity_times_mean_free_path_along_best_axis_1e-16_ohm_m2": 10.5, "resistivity_times_mean_free_path_along_worst_axis_1e-16_ohm_m2": 17.3, "spin_polarisation_of_current_percent": 45}, "structure": {"cell": {"a": 2.925, "c": 17.526}, "sites": [["Mg", "2g", 0, 0, 0.1933], ["Mg", "2g", 0, 0, 0.3979], ["Ni", "1a", 0, 0, 0], ["Pt", "1d", 0.5, 0.5, 0.5], ["Pt", "2h", 0.5, 0.5, 0.0897], ["Pt", "2h", 0.5, 0.5, 0.2962]], "relaxed_in": "r²SCAN", "starting_structure": "a calculated one from the Alexandria database"}, "ground_state": {"method": "r²SCAN", "program": "dft", "energy_above_hull_meV_per_atom": 34, "magnetic_order": "ferromagnetic", "kind_of_order_is_decided_in_this_method": false}, "notes_on_the_results": {"notes": ["The plasma frequency is 6.26 eV in the ab plane and 5.30 along c, with a root mean square of 5.96.", "The resistivity times λ is 10.5 × 10⁻¹⁶ Ω m² in the ab plane and 17.3 along c, with a harmonic mean of 12.1.", "The mean plasma frequency is 5.07 eV for the majority spin and 3.13 eV for the minority spin, which add in squares. In these sums the two spins have 0.11 and 0.33 states per eV and atom, with root-mean-square velocities of 11.5 and 4.11 × 10⁵ m/s. With one relaxation time, the current's spin polarisation is 45%, in favour of the majority spin.", "The remaining notes are on the crystal's structure and ground state.", "The magnetic order is undecided, since the lowest states are too close to rank with confidence."]}, "run_times": {"this_property": ["r²SCAN single point with band energies, 3 runs (10 atoms, 1,152 k-points, spin-polarised): from 22 s (bands at 63 k-points) to 36 s (bands at 320 k-points) on 16 vCPUs (AMD EPYC), summing to 85 s.", "BoltzTraP2, band interpolation and Boltzmann transport, 2 runs (10 atoms, 26 bands): 43 s (63 irreducible k-points) and 51 s (156 irreducible k-points) on 4 vCPUs (AMD EPYC).", "Together these used 29 vCPU-minutes."]}}